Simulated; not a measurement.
{"formula": "Na2HfWO6", "space_group": "R-3", "property": "spin–orbit splittings at the band edges", "method": {"name": "r²SCAN with spin–orbit coupling", "program": "dft", "known_error": "In our tests on 11 semiconductors with no atom heavier than tellurium, r²SCAN's split-off energies were typically 5% under the measured ones (in Carrier and Wei, arXiv:cond-mat/0403409), while its gaps are usually too narrow, and its spin splittings have had only one test against measurement (Sakano et al., arXiv:1205.3005)."}, "notes": ["The bands, and so the gap, were made self-consistent with spin–orbit coupling, with no atom moved.", "The crystal has an inversion, which with time reversal keeps every level twofold, so no band's spins are split.", "Coordinates of k are in the reciprocal axes of the conventional cell.", "The remaining notes are on the crystal's structure and ground state.", "The gap in r²SCAN is typically 20 to 30% too narrow, by our tests.", "With spin–orbit coupling a gap in r²SCAN is usually too narrow, so it needn't be nearer the real one than the gap without."], "values": {"r²SCAN_gap_without_the_coupling_eV": 2.91, "r²SCAN_gap_with_the_coupling_eV": 2.8, "valence_top_at": "near k = (0, 0.17, 0.08)", "conduction_bottom_at": "Γ", "valence_spin_splitting_meV": 0, "valence_spin_splitting_coefficient_α_eV_Å": 0, "conduction_spin_splitting_meV": 0, "conduction_spin_splitting_coefficient_α_eV_Å": 0}, "structure": {"cell": {"a": 5.514, "c": 13.636}, "sites": [["Na", "6c", 0, 0, 0.2514], ["Hf", "3a", 0, 0, 0], ["W", "3b", 0, 0, 0.5], ["O", "18f", 0.0144, 0.4386, 0.2472]], "relaxed_in": "r²SCAN", "starting_structure": "a calculated one, made by putting other elements into a structure from the Materials Project or the Crystallography Open Database and relaxing it with the learned potential PET-OMat"}, "ground_state": {"method": "r²SCAN", "program": "dft", "energy_above_hull_meV_per_atom": 34, "magnetic_order": "none"}, "notes_on_the_results": {"notes": ["Without the coupling, neither edge is a threefold level that lies clear of the other bands, so no split-off energy is given."]}, "run_times": {"this_property": ["r²SCAN+SOC single point with band energies (10 atoms, 4×4×4 k-mesh, with a search for the band edges over many further k-points): 5 s on 16 vCPUs (Intel Xeon)."]}}